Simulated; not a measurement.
{"formula": "Na2Cu5Si4O14", "space_group": "P-1", "property": "dielectric response", "method": {"name": "PBEsol+U (U = 7 eV on Cu) perturbation theory, at 0 K, in its magnetic order", "program": "dft", "known_error": "In our tests of PBEsol on magnetic insulators, nearly all with a U, the electronic permittivity was typically 17% above the measured one (17 crystals, whose mean errors ran from 5 to 40%), and the static one typically 15% off, mostly too high, and at worst by about 43% (19, many measured at room temperature)."}, "notes": ["The indices and the reflectance, at normal incidence, hold well below the gap and above the vibrations, and the polarisability is by Clausius and Mossotti's relation. A single permittivity is a mean over directions, and the single index and the reflectance follow from the mean electronic permittivity. The principal indices are listed lowest first, and the birefringence is their spread.", "Tensors have x along a and y in the plane of a and b, and a Born tensor is that of the atom at its site's listed position, with a row for each direction of the field. An element's sites are numbered in the structure's order.", "The listed frequencies are harmonic, at Γ and transverse, with each degenerate set given once. Stability away from Γ wasn't calculated.", "The remaining notes are on the crystal's structure and ground state.", "r²SCAN can choose the wrong magnetic order, or give one to a crystal that really has none."], "caution": "The crystal's structure or ground state is in some doubt; see the notes after the results.", "values": {"static_permittivity": 6.49, "electronic_permittivity": 3.61, "ionic_permittivity": 2.88, "refractive_index": 1.9, "principal_refractive_indices": [1.72, 1.973, 1.997], "birefringence": 0.277, "reflectance_below_the_gap": 0.096, "electronic_polarisability_Å3_per_formula_unit": 33.6, "static_permittivity_tensor": [[6.38, -0.7, -0.21], [-0.7, 6.52, -0.07], [-0.21, -0.07, 6.57]], "electronic_permittivity_tensor": [[3.55, -0.41, -0.23], [-0.41, 3.43, -0.23], [-0.23, -0.23, 3.87]], "born_charges_e": [{"site": "Na", "mean": 1.1, "tensor": [[1.12, 0.02, -0.02], [0.06, 1.13, -0.04], [0.04, -0.05, 1.06]]}, {"site": "Cu1", "mean": 1.75, "tensor": [[1.21, -0.62, -0.27], [-0.7, 1.98, -0.55], [-0.33, -0.46, 2.06]]}, {"site": "Cu2", "mean": 1.88, "tensor": [[2.38, -0.25, -0.03], [-0.2, 1.01, -0.1], [0.05, -0.21, 2.24]]}, {"site": "Cu3", "mean": 1.81, "tensor": [[1.44, -0.5, -0.36], [-0.47, 1.88, -0.17], [-0.3, -0.09, 2.1]]}, {"site": "Si1", "mean": 3.36, "tensor": [[3.21, 0.22, -0.41], [-0.29, 3.13, -0.24], [-0.52, -0.18, 3.74]]}, {"site": "Si2", "mean": 3.4, "tensor": [[3.41, -0.42, 0.2], [-0.23, 3.62, -0.06], [-0.16, -0.24, 3.17]]}, {"site": "O1", "mean": -1.72, "tensor": [[-1.52, 0.39, 0.59], [0.48, -1.51, -0.01], [0.82, -0.09, -2.13]]}, {"site": "O2", "mean": -1.73, "tensor": [[-1.44, -0.2, -0.32], [-0.12, -1.29, -0.03], [-0.51, -0.32, -2.46]]}, {"site": "O3", "mean": -1.79, "tensor": [[-2.44, 0.56, -0.29], [0.56, -1.3, 0.22], [-0.18, 0.27, -1.64]]}, {"site": "O4", "mean": -1.73, "tensor": [[-1.73, -0.46, 0.35], [-0.39, -1.54, 0.27], [0.51, 0.45, -1.91]]}, {"site": "O5", "mean": -1.72, "tensor": [[-1.53, 0.62, 0.51], [0.6, -1.76, -0.22], [0.5, -0.15, -1.87]]}, {"site": "O6", "mean": -1.74, "tensor": [[-2.08, 0.02, -0.01], [-0.04, -1.98, -0.37], [0, -0.25, -1.17]]}, {"site": "O7", "mean": -1.98, "tensor": [[-1.43, 0.31, -0.07], [0.39, -2.37, 1.01], [-0.08, 1.1, -2.15]]}], "infrared_active_frequencies_cm-1": [88, 109, 116, 132, 140, 165, 175, 192, 209, 219, 228, 236, 250, 262, 296, 306, 314, 348, 368, 399, 442, 455, 480, 519, 523, 535, 564, 573, 658, 829, 854, 869, 905, 944, 962, 987], "permittivity_that_each_adds": [0.02, 0.1, 0.0, 0.01, 0.08, 0.04, 0.06, 0.07, 0.02, 0.32, 0.11, 0.02, 0.09, 0.02, 0.15, 0.06, 0.08, 0.04, 0.11, 0.15, 0.04, 0.02, 0.09, 0.08, 0.0, 0.18, 0.1, 0.02, 0.05, 0.13, 0.07, 0.17, 0.14, 0.03, 0.08, 0.09], "other_optical_frequencies_cm-1": [89, 98, 109, 120, 145, 156, 165, 175, 180, 190, 207, 214, 238, 271, 292, 301, 323, 347, 372, 379, 435, 443, 464, 477, 515, 542, 559, 593, 675, 812, 847, 903, 925, 953, 976, 998], "highest_polar_longitudinal_frequency_cm-1": 1048}, "structure": {"cell": {"a": 5.785, "b": 7.798, "c": 8.003, "alpha": 63.71, "beta": 87.16, "gamma": 69.03}, "sites": [["Na", "2i", 0.2712, 0.8661, 0.4414], ["Cu", "1a", 0, 0, 0], ["Cu", "2i", 0.0832, 0.6071, 0.8197], ["Cu", "2i", 0.3114, 0.5673, 0.2728], ["Si", "2i", 0.1911, 0.2119, 0.5903], ["Si", "2i", 0.485, 0.7596, 0.8627], ["O", "2i", 0.0122, 0.7969, 0.2567], ["O", "2i", 0.0762, 0.1938, 0.4218], ["O", "2i", 0.2207, 0.362, 0.0543], ["O", "2i", 0.3012, 0.3907, 0.5274], ["O", "2i", 0.3051, 0.7788, 0.0218], ["O", "2i", 0.4068, 0.6387, 0.7647], ["O", "2i", 0.437, 0.9942, 0.7038]], "relaxed_in": "r²SCAN", "starting_structure": "a calculated one from the Materials Project"}, "ground_state": {"method": "r²SCAN", "program": "dft", "energy_above_hull_meV_per_atom": 29, "magnetic_order": "antiferromagnetic"}, "notes_on_the_results": {"notes": ["Perturbation theory here doesn't take r²SCAN with spin, so the crystal was relaxed again in PBEsol+U, with a U of 7 eV on Cu. These results are for that crystal, and the structure that is given is the one from which it began. The new cell is 1.0% larger, and its gap on the k-mesh is 1.98 eV.", "Of the 2.88 that the ions add to the mean permittivity, 0.32 comes from the vibration at 219 cm⁻¹ (kinetic energy 46% O and 39% Cu). The polar vibrations' mean frequency, weighted by what each adds and taken over inverse squares, is 272 cm⁻¹. That leaves out those under 109 cm⁻¹, which together add only 0.02.", "The lowest optical vibration's kinetic energy is 68% Cu and 24% O, and the highest one's 76% O and 24% Si.", "The structure's symmetry forbids piezoelectricity.", "The remaining notes are on the crystal's structure and ground state.", "Without a U, the gap in r²SCAN of a compound with moments on an open d shell can be several times too narrow."]}, "run_times": {"this_property": ["PBEsol+U single point, 3 runs (50 atoms, spin-polarised): from 54 s (18 k-points) to 3.5 min (72 k-points) on 16 vCPUs (AMD EPYC), summing to 5.5 min.", "PBEsol+U search for the lowest filling of the orbitals (50 atoms, 6 k-points, spin-polarised, light settings): 93 s on 4 vCPUs (AMD EPYC).", "PBEsol+U relaxation (50 atoms, 18 k-points, spin-polarised, 8 steps): 6.9 min on 16 vCPUs (AMD EPYC).", "PBEsol+U single point with band energies, 3 runs (50 atoms, 72 k-points, spin-polarised): from 4.0 min (bands at 15 k-points) to 17 min (bands at 89 k-points) on 16 vCPUs, summing to 27 min.", "PBEsol+U DFPT Γ-point phonons, permittivity and Born charges with their ground state (50 atoms, 30 k-points, 48-point k-mesh for the field's response in a reduced basis, spin-polarised): 4.2 h on 32 vCPUs (AMD EPYC).", "Together these used 144 vCPU-hours."]}}